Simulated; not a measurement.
{"formula": "Li2Mo2O5(SeO3)2", "space_group": "Pmn2_1", "property": "a calculation that gave no result", "of": "relaxed structure and ground state", "method": {"name": "PBE", "program": "VASP 6.6.1", "in_general": "The crystal is relaxed with density functional theory in VASP, a plane-wave PAW code, using PBE, a GGA functional, with spin. DFT starts from a learned potential's guess (PET-MAD or PET-OMat) where that lies near the starting structure, and from the starting structure too where the guess goes far. A few collinear magnetic orders are tried wherever a moment survives, and the relaxation keeps the starting symmetry unless such an order lowers it. All this is at 0 K, for perfectly ordered crystals, without zero-point energy, spin–orbit coupling, a Hubbard U or long-range dispersion forces. VASP gives the energies, forces and stresses, and our own optimiser moves the atoms and the cell, with the stress corrected for the finite cutoff."}, "notes": ["Its times may leave out other runs that it had begun."], "structure": {"relaxed_in": null, "starting_structure": "a measured one from the Crystallography Open Database", "before_relaxation": {"space_group": "Pmn2_1", "cell": {"a": 8.269, "b": 16.655, "c": 19.232}, "sites": [["Li", "2a", 0, 0.0016, 0], ["Li", "2a", 0, 0.0117, 0.4862], ["Li", "2a", 0, 0.4912, 0.2506], ["Li", "2a", 0, 0.4953, 0.7346], ["Li", "4b", 0.216, 0.3392, 0.4954], ["Li", "4b", 0.223, 0.1666, 0.2443], ["Li", "4b", 0.234, 0.6741, 0.4864], ["Li", "4b", 0.235, 0.838, 0.2448], ["Mo", "4b", 0.2011, 0.8625, 0.5733], ["Mo", "4b", 0.2022, 0.8428, 0.0637], ["Mo", "4b", 0.2037, 0.0024, 0.8477], ["Mo", "4b", 0.2042, 0.6478, 0.8172], ["Mo", "4b", 0.2061, 0.4896, 0.0961], ["Mo", "4b", 0.2066, 0.3508, 0.8149], ["Se", "2a", 0, 0.0107, 0.2245], ["Se", "2a", 0, 0.1726, 0.8814], ["Se", "2a", 0, 0.2366, 0.3904], ["Se", "2a", 0, 0.2642, 0.6385], ["Se", "2a", 0, 0.2661, 0.1167], ["Se", "2a", 0, 0.4655, 0.9284], ["Se", "2a", 0, 0.5183, 0.4701], ["Se", "2a", 0, 0.6584, 0.1257], ["Se", "2a", 0, 0.7058, 0.6767], ["Se", "2a", 0, 0.7807, 0.3693], ["Se", "2a", 0, 0.7983, 0.9206], ["Se", "2a", 0, 0.9834, 0.6806], ["O", "2a", 0, 0.0039, 0.7673], ["O", "2a", 0, 0.0078, 0.8986], ["O", "2a", 0, 0.1024, 0.2551], ["O", "2a", 0, 0.1826, 0.6853], ["O", "2a", 0, 0.2693, 0.8493], ["O", "2a", 0, 0.274, 0.0322], ["O", "2a", 0, 0.3126, 0.4442], ["O", "2a", 0, 0.4021, 0.7925], ["O", "2a", 0, 0.4801, 0.0161], ["O", "2a", 0, 0.4916, 0.1455], ["O", "2a", 0, 0.5989, 0.7867], ["O", "2a", 0, 0.613, 0.4939], ["O", "2a", 0, 0.7242, 0.8604], ["O", "2a", 0, 0.7544, 0.0942], ["O", "2a", 0, 0.7878, 0.6239], ["O", "2a", 0, 0.8003, 0.2857], ["O", "2a", 0, 0.8915, 0.0326], ["O", "2a", 0, 0.9177, 0.5523], ["O", "4b", 0.1546, 0.1971, 0.1355], ["O", "4b", 0.1548, 0.2505, 0.578], ["O", "4b", 0.1555, 0.2572, 0.3317], ["O", "4b", 0.1561, 0.7279, 0.7305], ["O", "4b", 0.1567, 0.4736, 0.5182], ["O", "4b", 0.1572, 0.616, 0.0809], ["O", "4b", 0.157, 0.9625, 0.2691], ["O", "4b", 0.159, 0.4019, 0.92], ["O", "4b", 0.1586, 0.7119, 0.3798], ["O", "4b", 0.1604, 0.1331, 0.8372], ["O", "4b", 0.1613, 0.92, 0.6756], ["O", "4b", 0.162, 0.7701, 0.9706], ["O", "4b", 0.1678, 0.9822, 0.4151], ["O", "4b", 0.1704, 0.0925, 0.5247], ["O", "4b", 0.1696, 0.4099, 0.2693], ["O", "4b", 0.1714, 0.065, 0.0435], ["O", "4b", 0.1712, 0.5716, 0.2944], ["O", "4b", 0.172, 0.4907, 0.6656], ["O", "4b", 0.1996, 0.873, 0.1486], ["O", "4b", 0.2009, 0.7931, 0.5076], ["O", "4b", 0.217, 0.902, 0.8334], ["O", "4b", 0.2223, 0.6094, 0.8992], ["O", "4b", 0.2358, 0.2891, 0.7452], ["O", "4b", 0.2369, 0.3889, 0.0828]]}}, "notes_on_the_results": {"notes": ["It was stopped before it finished."]}, "run_times": {"this_calculation": ["The learned potential PET-MAD, first guess at the structure, which DFT may not use (204 atoms): 54 s on 4 vCPUs (Intel Xeon).", "VASP, PBE single point, 2 runs (204 atoms): 1.9 h (4 k-points, spin-polarised, light settings) and 4.4 h (8 k-points) on 32 vCPUs (AMD EPYC).", "The learned potential PET-OMat, finite-difference Hessian to precondition DFT's relaxation (204 atoms): 3.2 min on 4 vCPUs (AMD EPYC).", "VASP, PBE relaxation (204 atoms, 4 k-points, 7 steps): 8.2 h on 32 vCPUs (AMD EPYC).", "VASP, PBE single point with band energies, unfinished, 2 runs (204 atoms): 10 h (4 k-points) and 10 h (8 k-points) on 32 vCPUs (AMD EPYC).", "Together these used 1105 vCPU-hours."]}}